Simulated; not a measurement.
{"formula": "In6S7", "space_group": "P2_1/m", "property": "Seebeck coefficient against doping and temperature", "of": {"carriers": "electrons"}, "method": {"name": "Boltzmann equation at a constant relaxation time, on HSE06's bands with spin–orbit coupling, as our own script fitted them to its levels and r²SCAN's", "program": "The DFT code and BoltzTraP2 26.3.1", "known_error": "In our tests on 16 doped crystals with gaps under 1 eV in r²SCAN, it missed 66 measured coefficients by 20 μV/K in the median, and nine in ten by under 70. Our checks add no k-points between the lines that a note describes, so a value can occasionally be off by several times what they show, above all where many bands cross near an edge, as in a supercell."}, "notes": ["Each mass is that of one parabolic band with as many electrons and the same conductivity or Seebeck coefficient. Those are of the electrons alone, and count the undoped crystal's own among them.", "The values without an axis are for grains of all orientations side by side. In so low a symmetry the axes are the conductivity's principal ones, which are found anew at each doping and temperature.", "While one sign of carrier conducts, the coefficient depends on how the relaxation time changes with energy, and not on its length. The second set of values has scattering in proportion to the density of states, which in doped crystals missed measurements by more, nearly always falling short, and sometimes had the wrong sign.", "Doping only moves the Fermi level in the static crystal's bands, which is crude at 10²¹ per cm³. Phonon drag and polarons are left out, and whether the crystal can be so doped or so heated isn't calculated."], "caution": "Some of these results are doubtful; see the notes after them.", "values": {"net_doping_per_cm3": [1e+18, 1e+19, 1e+20, 1e+21], "seebeck_coefficient_microvolt_per_K": {"300 K": [-395, -212, -103, -30], "600 K": [-532, -339, -175, -56], "900 K": [-499, -409, -227, -77]}, "seebeck_coefficient_with_scattering_by_density_of_states_microvolt_per_K": {"300 K": [-328, -140, -22, -19], "600 K": [-427, -234, -80, -30], "900 K": [-379, -303, -133, -41]}, "seebeck_coefficient_by_axis_microvolt_per_K": {"best conducting": {"300 K": [-395, -211, -99, -36], "600 K": [-530, -338, -176, -69], "900 K": [-523, -414, -234, -95]}, "second": {"300 K": [-383, -200, -100, -30], "600 K": [-521, -330, -185, -52], "900 K": [-550, -418, -237, -67]}, "third": {"300 K": [-417, -233, -113, -10], "600 K": [-550, -354, -163, -22], "900 K": [-396, -387, -198, -35]}}, "conductivity_over_relaxation_time_1e18_per_ohm_m_s": {"300 K": [0.07, 0.68, 5.8, 40], "600 K": [0.06, 0.59, 5.3, 39], "900 K": [0.062, 0.52, 4.9, 37]}, "conductivity_over_relaxation_time_by_axis_1e18_per_ohm_m_s": {"best conducting": {"300 K": [0.099, 0.97, 8.0, 58], "600 K": [0.083, 0.82, 7.3, 59], "900 K": [0.085, 0.72, 6.8, 58]}, "second": {"300 K": [0.07, 0.66, 5.1, 42], "600 K": [0.054, 0.53, 4.7, 40], "900 K": [0.054, 0.46, 4.5, 37]}, "third": {"300 K": [0.04, 0.41, 4.4, 18], "600 K": [0.042, 0.42, 3.9, 17], "900 K": [0.047, 0.36, 3.3, 16]}}, "undoped_seebeck_coefficient_microvolt_per_K": {"600 K": -82, "900 K": -89}, "undoped_seebeck_coefficient_with_scattering_by_density_of_states_microvolt_per_K": {"600 K": -23, "900 K": 23}, "undoped_seebeck_coefficient_by_axis_microvolt_per_K": {"best conducting": {"600 K": -219, "900 K": -166}, "second": {"600 K": 211, "900 K": 141}, "third": {"600 K": -296, "900 K": -286}}, "undoped_conductivity_over_relaxation_time_1e18_per_ohm_m_s": {"600 K": 0.0013, "900 K": 0.033}, "undoped_conductivity_over_relaxation_time_by_axis_1e18_per_ohm_m_s": {"best conducting": {"600 K": 0.0015, "900 K": 0.041}, "second": {"600 K": 0.0014, "900 K": 0.034}, "third": {"600 K": 0.00089, "900 K": 0.023}}, "undoped_carriers_of_each_sign_per_cm3": {"600 K": 1.1e+16, "900 K": 3.4e+17}, "fermi_level_above_the_conduction_band_bottom_eV": {"300 K": [-0.05, 0.02, 0.13, 0.39], "600 K": [-0.17, -0.05, 0.1, 0.38], "900 K": [-0.32, -0.15, 0.05, 0.37]}, "conductivity_mass_in_electron_masses": {"300 K": [0.4, 0.41, 0.49, 0.71], "600 K": [0.47, 0.48, 0.53, 0.73], "900 K": [0.54, 0.55, 0.58, 0.76]}, "seebeck_mass_in_electron_masses": {"300 K": [0.46, 0.49, 0.8, 1.0], "600 K": [0.68, 0.7, 0.83, 0.95], "900 K": [0.8, 0.81, 0.87, 0.89]}, "highest_power_factor_over_relaxation_time_1e10_W_per_m_K2_s": {"300 K": 6.4, "600 K": 18, "900 K": 30}, "doping_at_that_power_factor_per_cm3": {"300 K": 1e+20, "600 K": 2e+20, "900 K": 3e+20}, "seebeck_coefficient_at_that_power_factor_microvolt_per_K": {"300 K": -88, "600 K": -126, "900 K": -147}, "with_a_coefficient_of_at_least_100_microvolt_per_K": {"highest_power_factor_over_relaxation_time_1e10_W_per_m_K2_s": {"300 K": 6.2}, "doping_at_that_power_factor_per_cm3": {"300 K": 1e+20}, "seebeck_coefficient_at_that_power_factor_microvolt_per_K": {"300 K": -101}}, "gap_of_these_bands_eV": 0.81}, "structure": {"cell": {"a": 9.168, "b": 3.906, "c": 17.39, "beta": 101.98}, "sites": [["In", "2e", 0.0239, 0.25, 0.1035], ["In", "2e", 0.0711, 0.25, 0.6238], ["In", "2e", 0.327, 0.25, 0.9689], ["In", "2e", 0.4719, 0.25, 0.7768], ["In", "2e", 0.6442, 0.25, 0.4531], ["In", "2e", 0.8172, 0.25, 0.6875], ["S", "2e", 0.1163, 0.25, 0.8485], ["S", "2e", 0.1671, 0.25, 0.4971], ["S", "2e", 0.2381, 0.25, 0.2286], ["S", "2e", 0.537, 0.25, 0.0894], ["S", "2e", 0.5583, 0.25, 0.5898], ["S", "2e", 0.7511, 0.25, 0.324], ["S", "2e", 0.8313, 0.25, 0.9675]], "relaxed_in": "r²SCAN", "starting_structure": "a measured one from the Crystallography Open Database"}, "ground_state": {"method": "r²SCAN", "program": "dft", "energy_above_hull_meV_per_atom": 23, "magnetic_order": "none"}, "notes_on_the_results": {"notes": ["The bands are r²SCAN's, corrected by a fit to HSE06's own levels at 36 k-points. Near the edges the fit misses a point that is left out of it by about 2 meV, on average.", "The bands have a gap of 0.81 eV, against a gap of 0.46 eV in r²SCAN with spin–orbit coupling. HSE06 was made self-consistent on a thin k-mesh, which can widen a narrow gap by about 0.05 eV.", "The sums count the calculated bands' states within 1.2 eV of the band edges, with BoltzTraP2's limit on the Fermi function's argument (fd._FD_XMAX) set to 60. For the second set, our script finds the mean squared velocity at each energy in bins of 0.005 meV, on up to eight randomly shifted k-meshes.", "BoltzTraP2 interpolated the bands from 579 k-points that symmetry leaves distinct, and misses further points near the edges by about 1 meV. The crystal's lattice planes lie up to 17.0 Å apart, so each k-point near a band edge was put on a line of 16 across the zone, at right angles to those planes. As a check, the sums were repeated with lines of half as many, and with a Fourier series that is smoother from one line to the next, each time with other random shifts. That changes the given tables of Seebeck coefficients and conductivities by 2% or less, with a coefficient's size taken as at least 86 μV/K and at most 500.", "The undoped crystal's own electrons and holes change the coefficient by 10 μV/K or more up to 10¹⁸ per cm³ at 900 K, and the second set's often at heavier doping and lower temperature too. Those values hang on the gap, and on giving electrons and holes the same relaxation time.", "The undoped values hang on the gap, and the coefficient above all on the assumption that electrons and holes have the same relaxation time. At 900 K the two sets disagree even in its sign, so the bands alone don't settle it. At 600 K they hold only for a perfect crystal, since a real one's defects can outnumber so few carriers. At 300 K so few carriers cross the gap that they aren't given.", "The highest power factor is sought among the dopings of 10¹⁷ to 10²¹ per cm³ that give the coefficient the carriers' own sign, and leave the Fermi level within 0.5 eV of the gap. At 300 K its coefficient is under 100 μV/K in size, so the carriers' own conduction of heat would leave a poor thermoelectric.", "The remaining notes are on the crystal's structure and ground state.", "In r²SCAN, a gap as narrow as this crystal's is often half the real one, or less."]}, "run_times": {"this_property": ["r²SCAN+SOC single point with band energies, 12 runs (26 atoms, 36 k-points): from 23 s (bands at 6 k-points) to 2.5 min (bands at 46 k-points) on 16 vCPUs, summing to 21 min.", "Gaussian-process model of a hybrid's correction to the bands, 3 runs: 1 s each on 4 vCPUs (Intel Xeon), summing to 3 s.", "HSE06+SOC single point with band energies, 5 runs (26 atoms, 10 k-points, bands at 6 k-points, light settings): 2.6 to 4.3 min each on 32 vCPUs, summing to 17 min.", "BoltzTraP2, band interpolation and Boltzmann transport, 3 runs (26 atoms, 8 bands): from 5 s (295 irreducible k-points) to 18 s (579 irreducible k-points) on 4 vCPUs (AMD EPYC), summing to 39 s.", "Together these used 15 vCPU-hours."]}}